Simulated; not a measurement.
{"formula": "Rb2AgAs3Se6", "space_group": "P2_1/c", "property": "point defect", "of": {"defect": "Ge on As's site", "site": ["As", "4e", 0.3399, 0.5442, 0.3684]}, "method": {"name": "HSE06 supercell at one k-point, with the atoms held where r²SCAN+rVV10 left them after a search in PBEsol, and corrected for its size", "program": "VASP 6.6.1, with our DFT code for the band gap and the permittivities, and pydefect 0.10.1 for the correction", "known_error": "Twenty donors' levels were 0.13 eV from measured ones on average, but the eight deeper than 0.1 eV were 0.3 off and the worst 1.2; it binds localised holes less deeply than our study in r²SCAN, by up to 2 eV in the widest gaps."}, "notes": ["Only the nearest neighbours are listed, so longer bonds may be left out.", "The remaining notes are on the crystal's structure and ground state.", "r²SCAN+rVV10 puts Cu's and Ag's filled d levels too high, so such a compound's gap is typically 0.6 to 1.1 eV too narrow, and can close."], "caution": "Some of these results are doubtful; see the notes after them.", "structure": {"cell": {"a": 12.712, "b": 7.702, "c": 18.233, "beta": 128.44}, "sites": [["Rb", "4e", 0.0799, 0.1105, 0.2328], ["Rb", "4e", 0.2763, 0.6299, 0.6104], ["Ag", "4e", 0.0285, 0.0057, 0.425], ["As", "4e", 0.2811, 0.0905, 0.6541], ["As", "4e", 0.3399, 0.5442, 0.3684], ["As", "4e", 0.3898, 0.1613, 0.5065], ["Se", "4e", 0.0858, 0.2358, 0.0505], ["Se", "4e", 0.1578, 0.6783, 0.231], ["Se", "4e", 0.2241, 0.1051, 0.9182], ["Se", "4e", 0.2531, 0.5832, 0.9567], ["Se", "4e", 0.3855, 0.2113, 0.8086], ["Se", "4e", 0.4567, 0.2354, 0.6606]], "relaxed_in": "r²SCAN+rVV10", "starting_structure": "a measured one from the Crystallography Open Database"}, "values": {"host_band_gap_eV": 2.14, "stable_charges": [1, 0, -1], "transition_levels": [{"charges": "+1/0", "above_valence_band_eV": 0.41, "below_conduction_band_eV": 1.72}, {"charges": "0/-1", "above_valence_band_eV": 0.84, "below_conduction_band_eV": 1.3}]}, "ground_state": {"method": "r²SCAN+rVV10", "program": "our DFT code", "energy_above_hull_meV_per_atom": 0, "magnetic_order": "none"}, "notes_on_the_results": {"notes": ["Charges from +1 to −1 were calculated, in a supercell of 96 atoms whose images lie 14.9 Å apart. There, at one mean-value k-point, away from Γ, VASP relaxed eleven defect structures with PBEsol, and then, with r²SCAN+rVV10, the best at each charge that the defect held. A relaxation stops, often at its first step in the second functional, once it is predicted to gain under 4 meV more in the first or 8 meV in the second, and that gain is counted. One that runs out of steps may have up to 50 meV left. The size correction (after Kumagai and Oba) uses a static permittivity of 8.1 to 10.9 by axis. Of three sites it is on the one that is lowest at a charge of −1, by 0.02 and 0.04 eV in PBEsol. Its other charges were started only there, and on another site its levels may differ.", "VASP then ran HSE06 on four of the defect's structures and on the perfect cell, with the atoms held. Those are the states that were stable in r²SCAN or might become so, and the hybrid hasn't tested any other charge. The valence-band top is the perfect cell's highest level, moved by r²SCAN's step from its k-point to the true top, and the gap of 2.1 eV is HSE06's by our DFT code.", "As the Fermi level rises through the gap, the defect's charge goes from +1 to 0, then −1. (+1/0) lies 0.41 eV above the valence-band top and 1.72 eV below the conduction-band bottom. (0/−1) lies 0.84 eV above the valence-band top and 1.30 eV below the conduction-band bottom.", "Counting from the valence-band top, the study from r²SCAN+rVV10's energies, in the same gap, has (+1/0) unsettled at 0.34 eV; (0/−1) at 0.85 eV. That study's energy at a charge of 0 isn't plain r²SCAN's, whose self-interaction tends to spread a carrier. The trapped hole's energy is taken from its orbital, as calculated in the same structure without that carrier.", "At a charge of −1, it has 3 Se at 2.42 to 2.59 Å, where As had 3 Se at 2.34 to 2.49 Å. At a charge of 0, with one unpaired electron and 77% of the atoms' spin on one Ge and three Se, it has 3 Se at 2.35 to 2.48 Å, where As had 3 Se at 2.34 to 2.49 Å. At a charge of +1, it has 3 Se at 2.25 to 2.35 Å, where As had 3 Se at 2.34 to 2.49 Å, and lies 0.6 Å off the site.", "With self-interaction taken out, the study in r²SCAN traps a hole 0.85 eV from the valence-band top, at a charge of 0. Methods can differ by half an eV or more on such a carrier, even on one structure."]}, "run_times": {"this_property": ["Our DFT code, r²SCAN single point, 2 runs (48 atoms): 16 s (12 k-points) and 36 s (32 k-points) on 16 vCPUs (Intel Xeon).", "Our DFT code, r²SCAN single point with band energies, 4 runs (48 atoms): from 36 s (18 k-points, bands at 4 k-points) to 1.9 min (12 k-points, bands at 43 k-points) on 16 vCPUs, summing to 4.4 min.", "Our DFT code, HSE06 single point with band energies (48 atoms, 4 k-points, bands at 3 k-points): 3.0 h on 32 vCPUs (Intel Xeon).", "Our DFT code, r²SCAN DFPT Γ-point phonons, permittivity and Born charges with their ground state (48 atoms, 12 k-points, further k-points of its own for the field's response): 9.8 min on 16 vCPUs (Intel Xeon).", "pydefect, finite-size charge corrections, 19 runs: 1 to 4 s each on 4 vCPUs, summing to 45 s.", "Its runs, timed or not, include those on the perfect crystal, and the semilocal search for the defect's structures."]}}